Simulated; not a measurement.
{"title": "On bare rutile TiO₂(110), SO₂Cl₂ hands one Cl to one Ti atom, while the rest of it bonds to an O atom", "sort": "barrier of a ligand's transfer to an oxide", "process": "A model of a step in thermal atomic layer etching. Materials and reagents are varied systematically, so this pair needn't be a known or workable etch.", "equation": "O* + SO₂Cl₂ → O–SO₂Cl* + Cl*", "notation": "A star marks what is bound to the surface. Each gas is the one written molecule, though some would condense or form dimers, as those of Al and Ga do strongly.", "surface": "bare rutile TiO₂(110). The reacting atom is one of the top Ti atoms, chosen for its low coordination. It starts with 5 O as neighbours. Only paths that hand the ligand to that atom were searched.", "series": [{"series": "On oxides, SO₂Cl₂ hands one Cl to a metal atom, while the rest of it bonds to an O atom", "what_changes": "the surface", "here": "bare rutile TiO₂(110)"}, {"series": "On the (110) face of a rutile dioxide, SO₂Cl₂ hands one Cl to a metal atom, while the rest of it bonds to an O atom", "what_changes": "the compound", "here": "TiO₂"}, {"series": "On bare rutile TiO₂(110), a reagent hands one Cl to one Ti atom, while the rest of it bonds to an O atom", "what_changes": "the reagent", "here": "SO₂Cl₂"}], "method": {"slab": "The slab was cut from the bulk crystal, with 3 trilayers, of which the lowest is held. Its back has split water, which stands in for the crystal below. For this record DFT relaxed all but the 54 held atoms of the slab's 126 (Ti₃₆H₁₂O₇₈), in a periodic cell of 10.97 by 10.97 Å at 72° (1.15 nm²) that is 27.5 Å high.", "dft": "Plane-wave PAW DFT, with a cutoff of 540 eV (around which the plane waves fade out), the Γ point alone, Gaussian smearing of 0.02 eV and a dipole correction. Each gas is one molecule in a box, at the same cutoff. Structures were converged on r²SCAN+rVV10's own forces, to 0.03 eV/Å unless a doubt says otherwise, by our optimiser, in which a learned potential only chooses the next point. Each energy is then a single point with a search for lower electronic states, magnetic ones included. The values in HSE06-D3(BJ), rev-vdW-DF2, RPBE and ωB97M-V are such single points on r²SCAN+rVV10's structures, and not those methods' own minima or saddles. RPBE has no dispersion term, so can put a state that dispersion binds, as it does a large adsorbed molecule, far too high.", "search": "Paths were searched with the potential PET-MAD (PET-MAD-S 1.6, learned from r²SCAN without spin), with D3(BJ) added. From 16 choices of reacting atoms it relaxed 216 poses with the bonds half made, tried to climb from 33 of them to saddles, and drove the bonds from 20 other starts, and found 28 paths, repeats included. The choices were of these sorts: S goes to a bridging O that isn't bonded to that Ti atom; S goes to a bridging O of the same Ti atom. 6 of the lowest paths were then tried in DFT. The record gives one that runs downhill from the gas if there is one, and otherwise the lowest, preferring those without side reactions. Each saddle has a negative curvature in DFT, and was followed down on both sides. A lower path, or another reaction altogether, may exist. Any barrier between the gas and the path's start wasn't searched for in DFT.", "zero_point_terms": "They are harmonic, from the vibrations of 14 atoms at and around the reacting bonds, with all the others held.", "warnings": "The optimiser's points go through the program's interface for dynamics, which can warn of a trajectory's energy whenever the search jumps to an unrelated structure. A real change of electronic state at a given structure shows against its single point, and is then listed as a doubt."}, "known_errors": ["This sort of step hasn't been checked against measurements on surfaces.", "A search with twice the effort and another seed led DFT to a highest saddle or a product over 0.1 eV lower in 8 of 28 repeated cases (by up to 1.19 eV), and to another sort of outcome in 3. On bare oxides alone, it found a lower one in 4 of 7. A finer k-mesh changed 14 cases' energies by 0.003 eV on average (0.4% of their mean size), and by at most 0.01.", "Molecules and crystals passed our check of the changes between like cases, against measured or tabulated enthalpies, which include the vibrations that these energies lack. r²SCAN+rVV10's mean errors, with their shares of the enthalpies' mean size, were 0.17 eV (5%) for 19 sublimations of halides, 0.10 eV (9%) for 13 gaseous dimers and adducts, 0.31 eV (33%) for 9 gas reactions that each exchange two to four F for Cl (half of it from InF₃ alone) and 0.33 eV (35%) for 4 reactions that form gaseous acetylacetonates. In the first two groups its values mostly lie above the enthalpies. On r²SCAN+rVV10's structures the four shares were 4, 8, 50 and 52% in HSE06-D3(BJ); 11, 10, 39 and 46% in rev-vdW-DF2; 43, 42, 41 and 53% in RPBE; 4, 5, 35 and 24% in ωB97M-V.", "Energies are electronic ones, extrapolated to no smearing, with no zero-point, thermal or entropy terms and no spin–orbit coupling. They hold for this slab and coverage, and the slab's size wasn't varied for this case.", "Products in which the halogen has also taken the site of one of the surface's O weren't sought, so the series leave out the few that turned up. "], "doubts": ["Some of these results are doubtful; see the notes after them."], "reacting_bonds": {"site_and_mechanism": "S goes to a bridging O that isn't bonded to that Ti atom", "bonds_to_form": ["Cl130–Ti98", "S127–O125"], "bonds_to_break": ["S127–Cl130"]}, "outcome": "One saddle was found on the path.", "values": [{"quantity": "barrier", "definition": "The energy of the saddle less that of the adsorbed complex. The path itself starts 0.54 eV above the latter, and no barrier between those two was calculated.", "eV": {"r²SCAN+rVV10": 1.76, "HSE06-D3(BJ)": 1.92, "rev-vdW-DF2": 1.56, "RPBE": 1.59, "ωB97M-V": 2.16}, "agreement": "The slab's 4 methods with dispersion span 0.60 eV, or 34% of r²SCAN+rVV10's value.", "zero_point_term_to_add_eV": {"r²SCAN+rVV10": -0.05}}, {"quantity": "saddle's energy from the gas", "definition": "The energy of the saddle less that of the reactants apart. It's negative where the saddle lies below the gas's level.", "eV": {"r²SCAN+rVV10": 0.76, "HSE06-D3(BJ)": 0.84, "rev-vdW-DF2": 0.78, "RPBE": 1.85, "ωB97M-V": 1.06}, "agreement": "The slab's 4 methods with dispersion agree on the sign, and span 0.30 eV, or 39% of r²SCAN+rVV10's value. RPBE, without dispersion, has the same sign as r²SCAN+rVV10.", "zero_point_term_to_add_eV": {"r²SCAN+rVV10": -0.02}}, {"quantity": "reverse barrier", "definition": "The energy of the saddle less that of the path's end.", "eV": {"r²SCAN+rVV10": 3.12, "HSE06-D3(BJ)": 3.42, "rev-vdW-DF2": 2.75, "RPBE": 2.6, "ωB97M-V": 3.59}, "agreement": "The slab's 4 methods with dispersion span 0.84 eV, or 27% of r²SCAN+rVV10's value.", "zero_point_term_to_add_eV": {"r²SCAN+rVV10": -0.07}}, {"quantity": "largest rise", "definition": "Each method's own largest rise from one state to a later one, between the reactants and the products, among the states that it calculated. In r²SCAN+rVV10 it's from the adsorbed complex to the saddle.", "eV": {"r²SCAN+rVV10": 1.76, "HSE06-D3(BJ)": 1.92, "rev-vdW-DF2": 1.56, "RPBE": 1.85, "ωB97M-V": 2.16}, "agreement": "The slab's 4 methods with dispersion span 0.60 eV, or 34% of r²SCAN+rVV10's value.", "zero_point_term_to_add_eV": {"r²SCAN+rVV10": -0.05}}, {"quantity": "adsorption energy", "definition": "The energy of the adsorbed complex less that of the reactants apart. It's negative where the gas binds, before it reacts. Only places near the reacting sites were searched.", "eV": {"r²SCAN+rVV10": -1.0, "HSE06-D3(BJ)": -1.08, "rev-vdW-DF2": -0.78, "RPBE": 0.26, "ωB97M-V": -1.1}, "agreement": "The slab's 4 methods with dispersion agree on the sign, and span 0.32 eV, or 32% of r²SCAN+rVV10's value. RPBE, without dispersion, has the opposite sign to r²SCAN+rVV10.", "zero_point_term_to_add_eV": {"r²SCAN+rVV10": 0.03}}, {"quantity": "reaction energy", "definition": "The energy of the path's end less that of the reactants apart. It's negative where the step releases energy. The product is the minimum in which this path ends, and may not be the lowest.", "eV": {"r²SCAN+rVV10": -2.36, "HSE06-D3(BJ)": -2.57, "rev-vdW-DF2": -1.96, "RPBE": -0.76, "ωB97M-V": -2.53}, "agreement": "The slab's 4 methods with dispersion agree on the sign, and span 0.61 eV, or 26% of r²SCAN+rVV10's value. RPBE, without dispersion, has the same sign as r²SCAN+rVV10.", "zero_point_term_to_add_eV": {"r²SCAN+rVV10": 0.05}}], "rate_constants": {"about": "log₁₀ of rates in s⁻¹ over one saddle at one site, by harmonic transition-state theory. Each takes its method's energies, and r²SCAN+rVV10's quantum vibrations of the atoms that the zero-point terms cover, with those under 50 cm⁻¹ raised to that. The spread is that of the methods with dispersion. It isn't the whole error, since tunnelling, other paths, anharmonic motion and the other atoms' entropy are left out. None is given where a barrier is too low for the theory, or from a molecule that the method binds by under 3kT. They haven't been checked against measurements, and aren't rates of growth or etching.", "tables": [{"of": "From the gas over the saddle. It's for a free site and an ideal gas at 1 Torr, and holds while adsorbed molecules mostly desorb again. None is given where they would mostly fill the site.", "rates": [{"celsius": 150, "log10_per_second": {"r²SCAN+rVV10": -8.7, "HSE06-D3(BJ)": -9.7, "rev-vdW-DF2": -9.0, "RPBE": -21.7, "ωB97M-V": null}}, {"celsius": 250, "log10_per_second": {"r²SCAN+rVV10": -6.9, "HSE06-D3(BJ)": -7.7, "rev-vdW-DF2": -7.1, "RPBE": -17.4, "ωB97M-V": -9.8}, "spread_in_decades": 2.9}, {"celsius": 350, "log10_per_second": {"r²SCAN+rVV10": -5.6, "HSE06-D3(BJ)": -6.3, "rev-vdW-DF2": -5.8, "RPBE": -14.4, "ωB97M-V": -8.1}, "spread_in_decades": 2.5}]}, {"of": "From the adsorbed complex over the saddle. The molecule can desorb instead, so this doesn't rank gases by how readily they react.", "rates": [{"celsius": 150, "log10_per_second": {"r²SCAN+rVV10": -7.8, "HSE06-D3(BJ)": -9.7, "rev-vdW-DF2": -5.4, "RPBE": null, "ωB97M-V": -12.5}, "spread_in_decades": 7.1}, {"celsius": 250, "log10_per_second": {"r²SCAN+rVV10": -3.8, "HSE06-D3(BJ)": -5.4, "rev-vdW-DF2": -1.9, "RPBE": null, "ωB97M-V": -7.7}, "spread_in_decades": 5.8}, {"celsius": 350, "log10_per_second": {"r²SCAN+rVV10": -1.1, "HSE06-D3(BJ)": -2.4, "rev-vdW-DF2": 0.5, "RPBE": null, "ωB97M-V": -4.3}, "spread_in_decades": 4.8}]}, {"of": "Backwards from the path's end over the saddle.", "rates": [{"celsius": 150, "log10_per_second": {"r²SCAN+rVV10": -23.2, "HSE06-D3(BJ)": -26.8, "rev-vdW-DF2": -18.8, "RPBE": -17.1, "ωB97M-V": -28.9}, "spread_in_decades": 10.1}, {"celsius": 250, "log10_per_second": {"r²SCAN+rVV10": -16.2, "HSE06-D3(BJ)": -19.1, "rev-vdW-DF2": -12.7, "RPBE": -11.3, "ωB97M-V": -20.8}, "spread_in_decades": 8.1}, {"celsius": 350, "log10_per_second": {"r²SCAN+rVV10": -11.4, "HSE06-D3(BJ)": -13.9, "rev-vdW-DF2": -8.4, "RPBE": -7.3, "ωB97M-V": -15.3}, "spread_in_decades": 6.9}]}]}, "notes": ["A separate search over sites and conformers found no product of this equation alone that lies more than 0.05 eV below this path's."], "states": {"about": "All of these are r²SCAN+rVV10's, unless a key names another method. An atom's number is its place in the cell, and a bonded neighbour is any atom within about 1.3 times the sum of the covalent radii, which at a saddle can be a mere contact. Energies count from the surface before the step, with any arriving gas far away. An imaginary wavenumber is from DFT's curvature along a direction that the optimiser's model gave, so its size is a lower limit. Stiff vibrations are the harmonic ones above 1300 cm⁻¹, of the atoms around the reacting bonds alone. A slab's gap and edges are those of the whole thin slab at its k-points, surface states and underside included, so they aren't the material's own. Where a molecule has no bound empty level, its LUMO is a state of its box. The dipole is the whole cell's, and is positive where its positive end is on top. A bond is called parted once it's over a fifth longer than at first, so its atoms can still be bonded neighbours.", "in_order": [{"state": "the surface before the step", "is": "a minimum", "bonded_neighbours_Å": {"Ti98": "O86 1.79, O110 1.94, O109 1.94, O119 1.94, O118 1.94", "O125": "Ti106 1.82, Ti107 1.82"}, "bader_charges_e": {"Ti98": 2.33, "O125": -1.04}, "gap_eV": {"r²SCAN+rVV10": 2.27, "HSE06-D3(BJ)": 3.43}, "band_edges_from_the_vacuum_eV": {"r²SCAN+rVV10": {"highest_filled": -7.53, "lowest_empty": -5.25}, "HSE06-D3(BJ)": {"highest_filled": -8.27, "lowest_empty": -4.84}}, "dipole_e_Å": -0.51}, {"state": "the arriving gas", "is": "a molecule of SO₂Cl₂", "lengths_Å": {"S127–Cl130": 2.03}, "stiff_vibrations_per_cm": [1442], "bonded_neighbours_Å": {"S127": "O129 1.42, O128 1.42, Cl131 2.03, Cl130 2.03", "Cl130": "S127 2.03"}, "bader_charges_e": {"S127": 2.97, "Cl130": -0.21}, "homo_lumo_gap_eV": {"r²SCAN+rVV10": 4.77, "HSE06-D3(BJ)": 5.97}}, {"state": "the adsorbed complex", "is": "a minimum off the path, the lowest that was found with the gas whole, which may lie at another site", "energy_eV": -1.0, "lengths_Å": {"S127–Cl130": 1.99, "O128–Ti97": 2.4, "O129–Ti98": 2.42}, "stiff_vibrations_per_cm": [1355], "bonded_neighbours_Å": {"Ti97": "O85 1.82, O118 1.93, O109 1.94, O117 1.95, O114 1.95, O128 2.40", "Ti98": "O86 1.82, O118 1.94, O109 1.94, O119 1.95, O110 1.95, O129 2.42", "S127": "O129 1.43, O128 1.43, Cl130 1.99, Cl131 1.99", "O128": "S127 1.43, Ti97 2.40", "O129": "S127 1.43, Ti98 2.42", "Cl130": "S127 1.99"}, "bader_charges_e": {"Ti97": 2.35, "Ti98": 2.35, "S127": 2.94, "O128": -1.32, "O129": -1.32, "Cl130": -0.14, "sum over the atoms from the gas": 0.04}, "gap_eV": {"r²SCAN+rVV10": 2.22, "HSE06-D3(BJ)": 3.35}, "dipole_e_Å": 0.24, "other_bonds_since_the_reactants": "Ti97–O128 and Ti98–O129 formed"}, {"state": "the path's start", "is": "a minimum", "energy_eV": -0.46, "lengths_Å": {"Cl130–Ti98": 3.04, "S127–O125": 3.35, "S127–Cl130": 2.06}}, {"state": "the saddle", "is": "a saddle", "energy_eV": 0.76, "lengths_Å": {"Cl130–Ti98": 2.49, "S127–O125": 2.01, "S127–Cl130": 2.6}, "angles_deg": {"S127–Cl130–Ti98": 118, "Cl130–S127–O125": 76}, "imaginary_wavenumber_per_cm": 194, "stiff_vibrations_per_cm": [1413], "bonded_neighbours_Å": {"Ti98": "O119 1.92, O118 1.92, O86 1.94, O110 1.97, O109 1.98, Cl130 2.49", "O125": "Ti106 1.94, Ti107 1.95, S127 2.01", "S127": "O129 1.42, O128 1.43, O125 2.01, Cl131 2.10", "Cl130": "Ti98 2.49"}, "bader_charges_e": {"Ti98": 2.34, "O125": -1.07, "S127": 2.92, "Cl130": -0.44, "sum over the atoms from the gas": -0.17}, "gap_eV": {"r²SCAN+rVV10": 1.63, "HSE06-D3(BJ)": 2.63}, "dipole_e_Å": -0.71}, {"state": "the path's end", "is": "a minimum", "energy_eV": -2.36, "lengths_Å": {"Cl130–Ti98": 2.21, "S127–O125": 1.51, "S127–Cl130": 4.51}, "stiff_vibrations_per_cm": [1370], "bonded_neighbours_Å": {"Ti98": "O119 1.95, O118 1.95, O110 1.95, O109 1.95, O86 2.33, Cl130 2.21", "O125": "S127 1.51, Ti107 2.26, Ti106 2.29", "S127": "O129 1.41, O128 1.47, O125 1.51, Cl131 2.01", "Cl130": "Ti98 2.21"}, "bader_charges_e": {"Ti98": 2.3, "O125": -1.4, "S127": 3.52, "Cl130": -0.51, "sum over the atoms from the gas": 0.14}, "gap_eV": {"r²SCAN+rVV10": 2.25, "HSE06-D3(BJ)": 3.4}, "dipole_e_Å": -0.77, "other_bonds_since_the_reactants": "Ti101–O128 formed, and O86–Ti98, Ti106–O125 and Ti107–O125 parted"}]}, "structures": {"about": "Positions in Å of the reacting groups and the atoms that hold them, with the vacuum along +z. The minima and saddles are r²SCAN+rVV10's. The slab is periodic in its plane, so two bonded atoms may be printed a cell apart.", "the path's start": "O86 2.40 1.73 12.85; Ti98 2.39 1.74 14.66; Ti101 6.22 -3.49 14.64; Ti106 3.12 -1.75 15.02; Ti107 5.50 0.00 15.02; O109 0.47 1.85 14.92; O110 2.87 3.61 14.92; O118 1.92 -0.12 14.97; O119 4.31 1.63 14.97; O125 4.31 -0.88 16.08; S127 3.02 0.76 18.69; O128 4.41 0.97 18.53; O129 2.35 -0.46 18.41; Cl130 2.05 2.25 17.63; Cl131 2.52 1.33 20.57", "the saddle": "O86 2.40 1.73 12.87; Ti98 2.47 1.64 14.80; Ti101 6.24 -3.52 14.64; Ti106 3.08 -1.83 14.94; Ti107 5.59 0.00 14.94; O109 0.51 1.82 14.96; O110 2.89 3.56 14.96; O118 1.91 -0.20 14.80; O119 4.39 1.61 14.79; O125 4.24 -0.79 16.10; S127 4.17 -0.63 18.10; O128 5.60 -0.55 18.15; O129 3.35 -1.79 18.23; Cl130 2.72 1.36 17.26; Cl131 3.72 0.38 19.89", "the path's end": "O86 2.40 1.74 12.84; Ti98 2.40 1.74 15.17; Ti101 6.20 -3.45 14.78; Ti106 2.95 -1.85 14.76; Ti107 5.65 0.11 14.77; O109 0.46 1.85 14.93; O110 2.87 3.62 14.93; O118 1.95 -0.14 14.93; O119 4.32 1.59 14.93; O125 4.47 -1.08 16.28; S127 4.95 -2.01 17.38; O128 5.89 -3.00 16.84; O129 3.90 -2.52 18.18; Cl130 2.41 1.72 17.38; Cl131 6.09 -0.82 18.53"}, "notes_on_the_results": {"doubts": ["Binding on this face swings with the number of layers. On the bare slab, split water is bound about 0.1 eV (8%) more strongly than the mean for six and seven layers, and NH₃ within 2% of it. The slab's highest filled level lies in its lower half, about 0.3 eV inside the upper half's gap.", "The path's start lies 0.54 eV above the adsorbed complex. No path up to it was converged, so a higher saddle may lie there.", "In the adsorbed complex, from which the barrier counts, the gas is bonded to Ti97 and not to the reacting site. In r²SCAN+rVV10 0.54 eV of that value is its move from there to the path's start."]}, "run_times": ["search for a molecule's low forms with the learned potential OrbMol-v2 (5 atoms): 14 s on 8 vCPUs (AMD EPYC).", "search for the step's paths with the learned potential PET-MAD and D3(BJ) (131 atoms): 4,458 s on 16 vCPUs (AMD EPYC).", "r²SCAN+rVV10 relaxation, with the learned potential PET-MAD choosing the steps, 8 runs (126 to 131 atoms): 57 to 154 s each on 16 vCPUs (AMD EPYC, Intel Xeon).", "r²SCAN+rVV10 single point, with a search for lower electronic states, 11 runs (126 to 131 atoms): 84 to 391 s each on 16 vCPUs (AMD EPYC, Intel Xeon, Intel Xeon Platinum 8259CL).", "r²SCAN+rVV10 relaxation of a molecule in the DFT code, with the learned potential PET-MAD choosing the steps (5 atoms): 28 s on 8 vCPUs (AMD EPYC).", "r²SCAN+rVV10 single point of a molecule in the DFT code, with a search for lower electronic states (5 atoms): 22 s on 8 vCPUs (AMD EPYC).", "r²SCAN+rVV10 search for saddles and their ends in the DFT code, with the learned potential PET-MAD choosing the steps (131 atoms): 2,782 s on 16 vCPUs (Intel Xeon).", "search for the lowest product with the learned potential PET-MAD and D3(BJ) (131 atoms): 368 s on 16 vCPUs (Intel Xeon).", "rev-vdW-DF2 single point of a molecule in the DFT code, with a search for lower electronic states (5 atoms): 23 s on 8 vCPUs (AMD EPYC).", "RPBE single point of a molecule in the DFT code, with a search for lower electronic states (5 atoms): 12 s on 8 vCPUs (AMD EPYC).", "HSE06-D3(BJ) single point of a molecule in the DFT code, with a search for lower electronic states (5 atoms): 20 s on 8 vCPUs (AMD EPYC).", "ωB97M-V single point of a molecule in the DFT code, with a search for lower electronic states (5 atoms): 39 s on 8 vCPUs (AMD EPYC).", "rev-vdW-DF2 single point, with a search for lower electronic states (126 atoms): 41 s on 16 vCPUs (AMD EPYC).", "RPBE single point, with a search for lower electronic states (126 atoms): 35 s on 16 vCPUs (Intel Xeon).", "HSE06-D3(BJ) single point, with a search for lower electronic states (126 atoms): 342 s on 16 vCPUs (AMD EPYC).", "ωB97M-V single point, with a search for lower electronic states (126 atoms): 927 s on 16 vCPUs (AMD EPYC).", "rev-vdW-DF2 single points on 3 structures in the DFT code, with a search for lower electronic states (131 atoms): 226 s on 16 vCPUs (Intel Xeon).", "RPBE single points on 3 structures in the DFT code, with a search for lower electronic states (131 atoms): 290 s on 16 vCPUs (Intel Xeon).", "HSE06-D3(BJ) single points on 3 structures in the DFT code, with a search for lower electronic states (131 atoms): 2,209 s on 16 vCPUs (Intel Xeon).", "ωB97M-V single points on 3 structures in the DFT code, with a search for lower electronic states (131 atoms): 4,780 s on 16 vCPUs (AMD EPYC).", "r²SCAN+rVV10 force constants by finite differences in the DFT code, 4 runs (126 to 131 atoms): 970 to 1,652 s each on 16 vCPUs (AMD EPYC, Intel Xeon).", "r²SCAN+rVV10 force constants by finite differences in the DFT code (5 atoms): 74 s on 8 vCPUs (AMD EPYC)."]}